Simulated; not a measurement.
{"film": "amorphous In–Zn oxide (In:Zn = 5:1)", "defect": "a doubly ionised oxygen vacancy", "series": "Oxygen vacancies in whole cells of amorphous In–Ga–Zn oxides, from film to film", "method": "Plane-wave PAW DFT in our DFT code, at the one k-point (¼, ¼, ¼) and at the film's own fixed lattice. r²SCAN found the structures, with the middle of a smooth cutoff at 330 eV in the searches and then at 540 eV. HSE06, DD-PBE0 and HISS are single points at those structures, at 510 eV. DD-PBE0 has 1/ε∞ = 0.244 of exact exchange, by the film's calculated ε∞, and HISS is a double range-separated hybrid. An even number of electrons was relaxed without spin, and then tested for a lower magnetic state in r²SCAN, but not in the hybrids. \"HSE06, relaxed\" has each structure converged again in HSE06. The search alone was at the k-point (½, ½, ½). A site is named by the metals about its O in the perfect film. A vacancy's site is the O's place that is left over when all O are matched to those by the least movement. The vacancy was relaxed at every O, and again with each near O halfway into it. Further starts came from a learned potential, which relaxed nine hard shakes at every O, and annealed the 16 lowest sites for 16 ps at up to 900 K. The neutral vacancy was relaxed at every O and about the lowest ionised forms, with metals drawn together, but had no anneal of its own, which may raise the level. A neutral form counts only if it keeps its electrons, though one that gives them to the conduction band may lie lower. A minimum or a hop wasn't kept if its atoms that move over 0.5 Å (16 or more, for a neutral form) form a chain across the cell, and so join their own images. A glass can relax for good when it's disturbed. So at low or limiting minima the defect was undone and the film relaxed, and any gain of over 0.05 eV was added back there, and at each minimum that is nearer to that film than to the first. That test can miss a gain, so a low site may still owe some of its depth to one. It can also find a gain that a form hadn't taken, which puts that form too high. A vacancy's O was put back in its own place and in other holes, 24 of them for the lowest sites. Hops between those minima were then tried in rounds, the likeliest to carry the flow first, by nudged elastic bands, and each saddle was converged and relaxed down both sides. It gets the lesser of their gains, and lies no lower than either. A converged elastic band also joins its own ends, at its top, and a low one that failed to was run longer, with twice the images. A band can step over a narrow saddle or a gain, or pass through a minimum or a hop that spans the cell, and so may join its ends too low. A minimum's chain across the cell was counted from the first film. But once the search had ended, up to two refused minima of charge +2 were tested further, if they lay over 0.05 eV under the lowest and had no chain as counted from a film that had relaxed for good. Each was kept if it stayed that low after more tests for a gain, and also after allowing for its change against plain vacancies in a cell four times as large. A gain that those tests found was also added back at any kept minimum that is nearer to its film than to every earlier one. The long-range barrier is the top of the lowest way that was found from a site to its own periodic image, over the cell's lowest site, without the zero-point energy. The diffusivity D is that of one defect in equilibrium on the whole periodic network, as the mean of three axes. The search aims at the lowest way in any direction, so D is often that of one channel, which repeats from cell to cell. Rates are from harmonic transition-state theory with quantum modes and no thermal expansion, times Skodje and Truhlar's tunnelling factor for a parabolic barrier. A prefactor is one saddle's rate divided by exp(−barrier/kT), so it includes the zero-point energy, which the barrier leaves out. Every method's rate has r²SCAN's prefactor, in which any other mode within 15 cm⁻¹ of zero counts as 15. The modes are the whole cell's, at the search's settings. A site's share of the time includes its vibrations' free energy, and a rate from the lowest site counts only for that site's share. Only the sites and saddles that matter most were converged at 540 eV, and have their own hybrids and modes. The rest keep the search's energies, moved as those moved on average, though a hybrid can reorder them by a few tenths of an eV. A linear fit of ours, of the hybrids' energies to interatomic distances, then picked any further minima of charge +2 that a hybrid might put under the lowest, and up to three of those were converged too. One was passed over if it lay in another relaxed film, or if its own or a neighbour's undoing showed a gain in r²SCAN, or by that fit one of over half its depth in a hybrid. No value is the fit's. It also picked saddles to converge, where their assumed heights made a hybrid's way across seem too low or too high. A step's free energy is never taken as lower than that of either end. Where unconverged minima more than halved D in that way, the weightiest were converged too. A missed hop would make D too low, and a missed deeper site too high. A real film also has rarer and deeper sites than one cell, and other defects that trap, so fewer defects should move more slowly there. A formation energy has the Fermi level at the same method's conduction edge, with the atoms at rest, counts O from ½O₂ and H from ½H₂, and has Kumagai and Oba's correction for a charge's images, as the mean over the cell's converged structures at that charge. The level is the Fermi level at which the lowest forms that were found at the two charges tie, wherever they lie in the cell. It's counted from that edge, so one in the gap is negative. D is the vacancy's, as the net flow of O that it carries, and not a tracer's. D at the edge is for the Fermi level at the conduction edge, if the ionised vacancy freely becomes the cell's lowest neutral one, which is assumed not to move. That one's hops would raise it, and a lower neutral form would lower it. It leaves out the charge +1, and the change in vibrations between those two. In, Ga and Zn count as bonded to O within 2.65, 2.35 and 2.5 Å, and to H within 2.45, 2.2 and 2.25. A bond to O is broken or made if it passes that by 0.15 Å on both sides. Each quantity is over those cells that have it. Without the gains that were added back, r²SCAN's mean barrier in the search would be 1.50 eV and not 1.13.", "film's_making": "The film is modelled by 7 cubic, periodic and stoichiometric cells of 174 atoms, with no surface and no hydrogen of their own. A learned potential cooled each from a melt, at 30 K/ps from 1,900 to 700 K, at no pressure. Most compositions were cooled more slowly, but those like this one then tend to crystallise. 1 more of this film's cells was dropped for beginning to crystallise. r²SCAN relaxed the cells to zero pressure, though a cube keeps a shear stress of about 1 GPa, and aged them: it put a vacancy (neutral, and +2) or a proton at each O, or a hydride beside each metal atom, relaxed, undid that and relaxed again, and kept any form that was over 0.04 eV lower with no O–O or metal–metal bond. A wider search can still find lower ones. A sputtered or ALD film isn't made so, and its structure may differ.", "known_errors": {"sites": "In six cells of different compositions, r²SCAN's search for the ionised vacancy went on with more starts at every O, about 65% more hops and a longer anneal at 1,000 K, which lowered the lowest site in two, by 0.05 and 0.15 eV (2 and 10% of the long-range barrier). None of those cells was of lowered density. A minimum that is nearer to several relaxed films than to the first takes the greatest of their gains, which may be too much. At the search's own sites every method takes r²SCAN's gain, which the lowest has in about a third of the cells. Some of a site's depth in a hybrid may be a gain of the film's that r²SCAN lacks. The remaining tests were of defects at single sites in such films. Forms in five compositions were relaxed again in cells eight times as large, in r²SCAN at the lower cutoff and with no new search. Some bare vacancies then gave their electrons to the band, and fell by 0.4 to 1.5 eV (30% of r²SCAN's gap or more), so the small cell can hold forms that a film wouldn't. They were all three neutral ones whose filled level lay within 0.3 eV of the conduction edge, three of 13 from there to 0.7, and seven of nine at +1 within 0.6, but none of 13 deeper forms. With electrons kept at the defect, 39 levels moved by 0.05 eV (root mean square; 4% of that gap), and 81 formation energies by 0.06, but 20 others, in which more than five atoms move over 0.5 Å, by 0.18 (15%). At the same structures, 16 r²SCAN levels differed in VASP by 0.04 eV, and 40 formation energies by 0.07 (root mean squares; 3 and 5% of the gap). From each method's conduction edge, 29 levels lay on average 0.57 eV higher in r²SCAN than in the RPA with G₀W₀'s edge, and 0.40 higher in HSE06 (19 and 14% of G₀W₀'s gap). DD-PBE0's and HISS's differed from the RPA's by 2 and 5% of it (root mean squares), though their gaps are 17% wider.", "diffusion": "An ionised vacancy's change fills much of so small a cell, so one cell's figures are rough. In six cells of different compositions, r²SCAN's search went on with more starts at every O, about 65% more hops and a longer anneal at 1,000 K. That found a lower way across in three, by 0.10 to 0.32 eV, and moved the barrier by 0.13 eV (root mean square; 9%) and D at 300 °C by 0.9 of a decade. In 12 cells the lowest site and the two weightiest saddles were converged again in a cell eight times as large, in r²SCAN at the lower cutoff and with no new search. The heights of 19 saddles moved by 0.27 eV (root mean square; 19% of the mean barrier), and by up to 0.8, while 5 didn't converge. None of those cells was of lowered density. A minimum that is nearer to several relaxed films than to the first takes the greatest of their gains, which may be too much. At the search's own sites every method takes r²SCAN's gain, which the lowest has in about a third of the cells. Some of a site's depth in a hybrid may be a gain of the film's that r²SCAN lacks. The remaining tests were of single hops in such films. At the full cutoff and with opposite finite differences, 12 hops' r²SCAN prefactors moved by 0.08 of a decade (root mean square; 20%), but the harmonic approximation itself wasn't tested. At the same structures, 31 r²SCAN barriers differed in VASP by 0.05 eV (root mean square; 6%). Against the RPA at the same structures, 36 barriers of defects with H were on average 12% lower in r²SCAN, and 7 to 8% in HSE06 and DD-PBE0, while HISS's scattered by 12%. For 24 of bare vacancies, the root mean square difference was 5% in HSE06 and DD-PBE0, 10% in r²SCAN and 14% in HISS."}, "lab_check": {"sites": "We found no measured thermodynamic level or formation energy of this defect in an amorphous film, so those and their trends with composition are unchecked. In crystalline ZnO, each method makes the vacancy deep, with no stable +1 charge, as is observed. Its filled level's depth there was 32% (1.0 eV) less than its absorption peak's energy in HSE06, which misses our bar of 0.8 eV, and 9 to 11% less in DD-PBE0 and HISS. With no bar set, 53 neutral vacancies' filled levels in amorphous InGaZnO₄ were compared with the mean optical depths of states in two sorts of transistor, which were put down to vacancies only by comparison with DFT. On average HSE06's were 17 and 31% too shallow, DD-PBE0's 36 and 13% too deep, and HISS's within 15%. HSE06's gap of amorphous InGaZnO₄ is 21% under measured ones, and DD-PBE0's and HISS's are 8 to 9% over.", "diffusion": "We found no measured barrier or rate that is known to be this defect's, so these values are unchecked. Models of films' anneals and transistors' drift that were built on like calculations have missed their tests against measurements."}, "density_g/cm³": 6.63, "cells": 7, "the level (+2/0) between a cell's lowest forms, from the conduction edge, in eV": {"cells": 6, "mean": {"r²SCAN": 0.8}, "least": {"r²SCAN": 0.64}, "most": {"r²SCAN": 1.06}, "note": "In 2 of those cells it rests on a trap that is shallow in r²SCAN, and half or more of such forms ionised in a larger cell."}, "a cell's lowest formation energy at charge +2, with the Fermi level at the conduction edge, in eV": {"cells": 6, "mean": {"r²SCAN": 1.0}, "standard_deviation": {"r²SCAN": 0.2}, "least": {"r²SCAN": 0.7}, "most": {"r²SCAN": 1.32}}, "a cell's lowest formation energy at charge 0, with the Fermi level at the conduction edge, in eV": {"cells": 7, "mean": {"r²SCAN": 2.54}, "standard_deviation": {"r²SCAN": 0.27}, "least": {"r²SCAN": 2.21}, "most": {"r²SCAN": 2.95}}, "the formation energy at charge +2 at the top of the lowest way of hops across a cell, with the Fermi level at the conduction edge, in eV": {"cells": 6, "mean": {"r²SCAN": 2.15}, "standard_deviation": {"r²SCAN": 0.31}, "least": {"r²SCAN": 1.63}, "most": {"r²SCAN": 2.56}}, "log10 of D, in cm²/s, at 100 °C": {"cells": 6, "mean": {"r²SCAN": -16.8}, "standard_deviation": {"r²SCAN": 2.0}}, "log10 of D, in cm²/s, at 200 °C": {"cells": 6, "mean": {"r²SCAN": -13.5}, "standard_deviation": {"r²SCAN": 1.6}}, "log10 of D, in cm²/s, at 300 °C": {"cells": 6, "mean": {"r²SCAN": -11.4}, "standard_deviation": {"r²SCAN": 1.4}}, "log10 of D, in cm²/s, at 400 °C": {"cells": 6, "mean": {"r²SCAN": -9.9}, "standard_deviation": {"r²SCAN": 1.2}}, "log10 of D at the edge, in cm²/s, at 100 °C": {"cells": 6, "mean": {"r²SCAN": -16.8}, "standard_deviation": {"r²SCAN": 2.0}}, "log10 of D at the edge, in cm²/s, at 200 °C": {"cells": 6, "mean": {"r²SCAN": -13.5}, "standard_deviation": {"r²SCAN": 1.6}}, "log10 of D at the edge, in cm²/s, at 300 °C": {"cells": 6, "mean": {"r²SCAN": -11.4}, "standard_deviation": {"r²SCAN": 1.4}}, "log10 of D at the edge, in cm²/s, at 400 °C": {"cells": 6, "mean": {"r²SCAN": -9.9}, "standard_deviation": {"r²SCAN": 1.2}}, "r²SCAN's_energy_at_charge_+2_after_a_plain_relaxation,_over_its_cell's_mean,_by_the_metals_about_the_O_eV": {"In2Zn": "-0.19, with a standard deviation of 0.53 over 39 sites", "In3": "-0.05, with a standard deviation of 0.62 over 149 sites", "InZn3": "-0.04, with a standard deviation of 0.57 over 8 sites", "In3Zn": "-0.02, with a standard deviation of 0.56 over 177 sites", "In4": "0.05, with a standard deviation of 0.61 over 275 sites", "In2Zn2": "0.11, with a standard deviation of 0.53 over 48 sites"}}